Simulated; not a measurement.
{"formula": "BaY2PdSe4", "space_group": "Cmcm", "property": "effective masses", "method": {"name": "r²SCAN+rVV10 without spin–orbit coupling or phonons, as the bare bands' conductivity masses, averaged over each edge's carriers at 300 K", "program": "The DFT code and BoltzTraP2 26.3.1"}, "notes": ["A carrier's mass is the harmonic mean over directions.", "The distance to the next band is the least at one k-point, among the states within 0.1 eV of the edge.", "Coordinates of k are in the reciprocal axes of the conventional cell."], "caution": "Some of these results are doubtful; see the notes after them.", "structure": {"cell": {"a": 4.157, "b": 13.868, "c": 14.262}, "sites": [["Ba", "4c", 0, 0.1182, 0.25], ["Y", "8f", 0, 0.367, 0.0718], ["Pd", "4c", 0, 0.8439, 0.25], ["Se", "4a", 0, 0, 0], ["Se", "4c", 0, 0.4508, 0.25], ["Se", "8f", 0, 0.2706, 0.6082]], "relaxed_in": "r²SCAN+rVV10", "starting_structure": "a calculated one from the Alexandria database"}, "values": {"electron_mass_mₑ": 0.76, "electron_masses_by_direction_mₑ": {"along a": 0.37, "along b": 1.3, "along c": 2.0}, "electron_density_of_states_mass_mₑ": 1.4, "effective_density_of_conduction_states_at_300_K_per_cm3": 4.1e+19, "conduction_bottom_at": "near k = (0, 1, 0.37)", "distance_to_the_next_conduction_band_eV": 0.0, "hole_mass_mₑ": 1.0, "hole_masses_by_direction_mₑ": {"along a": 0.54, "along c": 1.2, "along b": 6.9}, "hole_density_of_states_mass_mₑ": 1.2, "effective_density_of_valence_states_at_300_K_per_cm3": 3.4e+19, "valence_top_at": "Γ", "distance_to_the_next_valence_band_eV": 0.08}, "ground_state": {"method": "r²SCAN+rVV10", "program": "dft", "energy_above_hull_meV_per_atom": 50, "magnetic_order": "none"}, "notes_on_the_results": {"notes": ["The gap of these bands, 0.65 eV, is well under HSE06's with spin–orbit coupling, 1.10, so their edges may be other states than the real ones, or have other shapes.", "The remaining notes are on the crystal's structure and ground state.", "At its size, the gap in r²SCAN+rVV10 is typically 20 to 40% too narrow, by our tests, and can be under half the real one."], "on_the_method": {"known_error": "These bands' gap is far from HSE06's, which our tests don't cover, and a light band's mass can then be off by a factor of two or more."}}, "run_times": {"this_property": ["r²SCAN+rVV10 single point with band energies, 6 runs (16 atoms, 80 k-points): from 14 s (bands at 40 k-points) to 47 s (bands at 320 k-points) on 16 vCPUs (AMD EPYC), summing to 3.0 min.", "BoltzTraP2, band interpolation and Boltzmann transport (16 atoms, 6 bands, 484 irreducible k-points): 21 s on 4 vCPUs (AMD EPYC).", "Together these used 49 vCPU-minutes."]}}